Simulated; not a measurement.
{"material": "amorphous Al₄₈Si₂₅Na₁₅Y₁₂ oxide", "family": "silicate glasses and oxynitrides", "design": {"base": "Al", "second": "Y", "second_percent": 12, "third": "Si", "third_percent": 25, "fourth": "Na", "fourth_percent": 15, "nitrogen": 0}, "nominal_atomic_percent": {"Al": 19.39, "Na": 6.06, "O": 59.6, "Si": 10.1, "Y": 4.85}, "method": "One cell of this glass, which learned potentials quenched from the melt and DFT then relaxed. One cell's values scatter about the glass's. Springs kept the hot anions from pairing. So fast a quench leaves more disorder than a real glass has, and the composition may really crystallise or unmix. VASP then calculated the cells in r²SCAN+rVV10 at one k-point, without spin. A cell counts as relaxed if no force is over 0.15 eV/Å. A learned potential proposes how the ions follow a strain or a field, and directions in which it slides are pinned. That can leave one cell's modulus a fifth too high. The moduli are Voigt's averages, an upper bound. Neighbours are counted within 1.32 times the cation's usual distance to its three nearest anions, and their means are over the cations. The mean bond length averages each kind of bond's median. The formation energy is from the elements' crystals and molecules, whose runs had their own cutoff and k-meshes, with no correction. The electrons' responses are plain r²SCAN's. The spectrum is of independent electrons on a finer mesh, with the empty bands raised by HSE06's shift. Tauc's line is fitted where α is 30,000 to 200,000 per cm, and no gap is given where it ends well below the cells' lowest transitions. The index is at 633 nm, from ε∞ in a finite field, with that spectrum's dispersion.", "check_against_measurements": {"summary": "Against measurements on dense films and bulk glasses of oxides and oxynitrides, this method's mean error, and its root-mean-square error in a change, were: density 1% low and 5% (45 cases); Young's modulus 18% low and 21% (29 cases); index 1% high and 3% (34 cases); dielectric constant κ 3% low and 37% (76 cases); Tauc gap 13% low and 23% (31 cases, and 1 with no value). Over amorphous materials of all sorts, they were 1% high and 2% for 50 bond lengths, and 1% high and 13% for 53 coordination numbers. No formation energy or thermal conductivity was compared.", "properties": {"density": {"bar": "met", "least_change_taken_as_resolved": "12%"}, "Young's modulus": {"bar": "missed, with an error in a change of 21% (23% among films), against a bar of 11% and 64% for predicting no change", "least_change_taken_as_resolved": "26%"}, "refractive index": {"bar": "missed, with an error in a change of 4.1% among films, against a bar of 3.5% and 19% for predicting no change", "least_change_taken_as_resolved": "7%"}, "dielectric constant κ": {"bar": "missed, with an error in a change of 37% (45% among films), against a bar of 15% and 90% for predicting no change", "least_change_taken_as_resolved": "57%"}, "Tauc gap": {"bar": "missed, with an error in a change of 23%, against a bar of 9% and 39% for predicting no change", "least_change_taken_as_resolved": "26%"}, "mean bond length": {"bar": "missed, with an error in a change of 2.7% among films, against a bar of 2% and 22% for predicting no change", "least_change_taken_as_resolved": "4%"}, "mean coordination number": {"bar": "missed, with an error in a change of 13% (15% among films), against a bar of 10% and 69% for predicting no change", "least_change_taken_as_resolved": "17%"}}}, "atoms_in_the_cell": {"Al": 19, "Na": 6, "O": 59, "Si": 10, "Y": 5}, "density_g_per_cm3": 2.983, "youngs_modulus_gpa": 85.144, "mean_coordination": 4.6, "mean_bond_length_angstrom": 1.955, "formation_energy_ev_per_atom": -3.161, "static_dielectric_constant": 7.749, "refractive_index": 1.609, "tauc_gap_ev": 6.201, "bulk_modulus_gpa": 62.872, "shear_modulus_gpa": 33.408, "electronic_dielectric_constant": 2.55, "hse06_gap_between_levels_at_gamma_ev": 5.684, "failures": [], "structure_from_the_learned_potential": {"cubic_cell_side_angstrom": 10.896, "positions_angstrom": {"Al": [[1.256, 10.716, 2.045], [7.283, 9.706, 6.081], [5.504, 4.435, 0.161], [5.241, 0.779, 6.856], [10.068, 4.866, 8.409], [1.002, 10.342, 9.522], [9.433, 10.883, 0.312], [7.839, 0.508, 8.664], [5.001, 2.192, 9.305], [10.823, 8.318, 0.432], [10.392, 1.935, 9.509], [7.516, 3.495, 8.743], [0.458, 8.171, 3.366], [1.948, 1.087, 7.801], [7.297, 4.016, 5.716], [2.155, 7.389, 5.771], [3.175, 9.739, 4.131], [10.79, 2.58, 1.572], [5.358, 4.501, 3.11]], "Na": [[9.3, 8.349, 8.225], [8.039, 5.954, 0.338], [10.43, 0.063, 6.36], [10.105, 5.627, 4.933], [3.831, 7.32, 0.26], [7.502, 2.331, 1.656]], "O": [[0.172, 3.195, 4.637], [10.641, 6.506, 8.602], [4.305, 3.009, 3.312], [8.584, 10.694, 1.976], [2.123, 6.104, 9.801], [0.861, 8.436, 9.801], [3.857, 3.983, 0.451], [3.629, 0.741, 7.519], [1.977, 7.453, 7.523], [6.172, 7.228, 4.848], [5.272, 1.901, 5.52], [1.723, 9.453, 3.159], [4.502, 7.901, 8.945], [4.259, 1.334, 10.635], [6.369, 4.371, 1.689], [5.864, 4.455, 4.795], [9.822, 1.75, 0.349], [0.01, 3.636, 9.329], [10.033, 9.245, 3.749], [6.028, 6.406, 7.418], [1.338, 1.411, 9.47], [1.226, 3.495, 0.948], [5.747, 5.927, 10.144], [3.651, 0.504, 3.969], [6.113, 1.088, 8.389], [0.851, 7.128, 4.69], [10.638, 4.45, 6.8], [0.257, 7.42, 1.818], [7.042, 8.299, 1.108], [2.834, 10.054, 9.855], [4.584, 6.072, 2.951], [3.696, 6.562, 5.394], [8.272, 10.609, 7.197], [0.874, 1.429, 2.468], [9.667, 0.87, 4.236], [8.427, 2.95, 5.046], [9.489, 3.07, 2.639], [5.576, 10.012, 6.447], [4.9, 9.755, 0.654], [8.451, 4.905, 9.04], [6.3, 3.198, 10.037], [7.608, 10.032, 4.339], [0.18, 10.086, 0.781], [7.891, 8.12, 6.495], [9.223, 8.378, 10.679], [10.132, 0.012, 9.465], [4.459, 8.621, 3.572], [5.989, 1.046, 2.941], [8.059, 5.602, 5.855], [6.578, 3.62, 7.26], [2.776, 0.195, 1.313], [1.332, 10.313, 7.763], [7.76, 10.449, 10.302], [8.649, 2.082, 8.812], [7.105, 8.024, 9.296], [0.849, 1.974, 6.811], [3.9, 3.319, 8.496], [2.31, 4.063, 6.102], [2.743, 9.061, 5.644]], "Si": [[1.218, 7.063, 8.905], [4.689, 7.088, 4.191], [4.878, 1.581, 3.971], [9.66, 2.519, 4.152], [8.998, 10.434, 3.551], [5.824, 7.034, 8.956], [7.057, 6.809, 6.156], [3.774, 10.712, 0.092], [0.825, 3.452, 6.131], [7.651, 8.791, 10.627]], "Y": [[6.159, 9.773, 2.429], [4.389, 4.335, 6.552], [2.149, 3.963, 9.874], [3.475, 9.339, 7.708], [2.935, 2.398, 1.695]]}}, "structure_relaxed_by_dft": {"cubic_cell_side_angstrom": 10.89, "positions_angstrom": {"Al": [[1.315, 10.71, 2.044], [7.286, 9.698, 6.066], [5.486, 4.434, 0.151], [5.223, 0.761, 6.833], [10.025, 4.874, 8.418], [1.004, 10.357, 9.56], [9.438, 10.792, 0.275], [7.795, 0.53, 8.652], [4.971, 2.197, 9.269], [10.858, 8.352, 0.428], [10.358, 1.927, 9.506], [7.488, 3.505, 8.742], [0.48, 8.14, 3.358], [1.943, 1.093, 7.816], [7.302, 4.004, 5.714], [2.163, 7.34, 5.767], [3.177, 9.715, 4.143], [10.765, 2.541, 1.567], [5.374, 4.484, 3.092]], "Na": [[9.345, 8.467, 8.221], [7.93, 5.953, 0.418], [10.399, 0.115, 6.417], [10.098, 5.621, 4.924], [3.8, 7.316, 0.196], [7.5, 2.264, 1.594]], "O": [[0.141, 3.179, 4.651], [10.587, 6.517, 8.622], [4.302, 3.004, 3.304], [8.608, 10.668, 1.962], [2.103, 6.095, 9.787], [0.849, 8.43, 9.773], [3.835, 4.002, 0.446], [3.616, 0.731, 7.507], [1.956, 7.426, 7.513], [6.19, 7.228, 4.857], [5.24, 1.919, 5.525], [1.734, 9.429, 3.153], [4.56, 7.948, 8.94], [4.23, 1.354, 10.599], [6.378, 4.351, 1.664], [5.891, 4.44, 4.768], [9.815, 1.695, 0.345], [10.868, 3.63, 9.318], [10.032, 9.193, 3.722], [6.079, 6.42, 7.431], [1.331, 1.415, 9.486], [1.193, 3.486, 0.941], [5.734, 5.932, 10.144], [3.65, 0.487, 4.008], [6.082, 1.097, 8.361], [0.868, 7.088, 4.671], [10.608, 4.467, 6.808], [0.271, 7.415, 1.793], [7.058, 8.269, 1.121], [2.828, 10.036, 9.892], [4.62, 6.063, 2.947], [3.713, 6.531, 5.39], [8.246, 10.623, 7.189], [0.887, 1.417, 2.465], [9.679, 0.832, 4.245], [8.404, 2.894, 5.065], [9.461, 3.021, 2.637], [5.574, 9.998, 6.411], [4.972, 9.779, 0.614], [8.415, 4.912, 9.065], [6.259, 3.2, 10.011], [7.618, 10.004, 4.324], [0.304, 10.121, 0.712], [7.93, 8.125, 6.491], [9.248, 8.686, 10.758], [10.115, 0.019, 9.42], [4.462, 8.603, 3.578], [5.987, 1.034, 2.951], [8.071, 5.586, 5.844], [6.568, 3.624, 7.253], [2.862, 0.195, 1.377], [1.334, 10.312, 7.789], [7.674, 10.5, 10.277], [8.617, 2.095, 8.812], [7.183, 7.983, 9.331], [0.836, 1.992, 6.845], [3.864, 3.314, 8.461], [2.276, 4.082, 6.076], [2.743, 9.017, 5.645]], "Si": [[1.19, 7.051, 8.892], [4.711, 7.07, 4.197], [4.866, 1.576, 3.972], [9.637, 2.482, 4.154], [9.011, 10.398, 3.536], [5.861, 7.04, 8.958], [7.09, 6.811, 6.161], [3.8, 10.718, 0.101], [0.796, 3.458, 6.138], [7.619, 8.851, 10.64]], "Y": [[6.155, 9.751, 2.445], [4.371, 4.266, 6.493], [2.117, 3.952, 9.867], [3.445, 9.327, 7.712], [2.919, 2.42, 1.683]]}}, "run_times": ["melt and quench on the learned potential PET-MAD-S 1.6 (with VASP's single points, to correct its pressure), 6 runs (99 atoms): 5,242 to 11,307 s each on 4 vCPUs (AMD EPYC, Intel Xeon).", "r²SCAN+rVV10 relaxation in VASP, 6 runs (99 atoms): 548 to 2,137 s each on 16 vCPUs (AMD EPYC, Intel Xeon).", "r²SCAN response to a field in VASP, 4 runs (99 atoms): 588 to 1,683 s each on 16 vCPUs (AMD EPYC, Intel Xeon).", "r²SCAN+rVV10 force constants in VASP, 4 runs (99 atoms): 723 to 1,589 s each on 16 vCPUs (AMD EPYC, Intel Xeon).", "r²SCAN+rVV10 elastic constants in VASP, 6 runs (99 atoms): 1,388 to 2,339 s each on 16 vCPUs (AMD EPYC, Intel Xeon).", "HSE06 levels in VASP, 4 runs (99 atoms): 131 to 197 s each on 16 vCPUs (AMD EPYC).", "r²SCAN optical spectrum in VASP, 4 runs (99 atoms): 577 to 911 s each on 16 vCPUs (AMD EPYC)."]}